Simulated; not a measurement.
{"formula": "PrNiO3", "space_group": "R-3c", "property": "relaxed structure and formation energy", "method": {"name": "r²SCAN+U (U = 2.4 eV on Ni)", "program": "our DFT code", "known_error": "On oxides and halides with a U in our tests, it missed measured formation enthalpies by 0.03 eV per atom and volumes by 1% on average. Its competing phases and elements may have used any of our builds. Put on one zero, their energies agreed within 0.13 meV per atom in nine of ten, but about one magnetic run in fifty ended in another state."}, "notes": ["A learned potential took the relaxation's first steps, and DFT finished it. No distortion of lower symmetry was looked for, except any that an order of spins or orbitals brings, so the crystal may be unstable against one.", "The hull is built from a list of measured and predicted phases of these elements, in the same method. Most of those were relaxed by a learned potential and then loosely by DFT, which in a few left the potential's cell as it was.", "The energies of the metals with a U, and of O₂, F₂ and Cl₂, each have a shift that is fitted to measured formation enthalpies.", "The states at the Fermi level are averaged over about 0.1 eV.", "The formation energy is relative to double hcp Pr, Ni's fitted energy and O₂'s fitted energy.", "Pr is calculated as trivalent, with its 4f electrons held in the core, so their moment and levels are left out. Its PAW file is pslibrary's, regenerated with an added f projector that was set by agreement with VASP.", "Holding 4f in the core leaves false steps in formation energy from one lanthanide to the next. In our tests against measurement, and relative to La₂O₃, the sesquioxides in plain r²SCAN are bound too weakly by 0.4 eV for each Pr, 0.25 for Nd and 0.1 for Sm, and too strongly by up to 0.1 for Tb to Er and 0.2 for Tm. Gd's and Lu's, with 4f in the valence, are 0.15 and 0.2 too weak on that scale. The steps are smaller in alloys. The energy above the hull mostly cancels these steps. A frozen 4f shell overstates the lanthanides' contraction.", "r²SCAN+U can choose the wrong magnetic order, or give one to a crystal that really has none."], "caution": "Some of these results are doubtful; see the notes after them.", "structure": {"cell": {"a": 5.477, "c": 12.936}, "sites": [["Pr", "6a", 0, 0, 0.25], ["Ni", "6b", 0, 0, 0], ["O", "18e", 0.4394, 0, 0.25]], "relaxed_in": "r²SCAN+U (U = 2.4 eV on Ni)", "before_relaxation": {"source": "a calculated one from the Materials Project", "space_group": "R-3c", "cell": {"a": 5.455, "c": 12.882}, "sites": [["Pr", "6a", 0, 0, 0.25], ["Ni", "6b", 0, 0, 0], ["O", "18e", 0.44, 0, 0.25]]}}, "values": {"formation_energy_eV_per_atom": -2.415, "energy_above_hull_meV_per_atom": 0, "band_gap_eV": 0.0, "states_at_fermi_level_per_eV_per_atom": 0.13, "unenhanced_sommerfeld_coefficient_mJ_per_K2_per_mol_of_atoms": 0.3, "density_g_per_cm3": 7.34, "volume_Å3_per_atom": 11.2, "magnetic_order_without_4f_moments": "ferromagnetic", "kind_of_order_is_decided_in_this_method": true, "net_moment_without_4f_moments_μB_per_formula_unit": 1.0, "dimensions_of_bonding": 3, "is_polar": false, "nearest_neighbours_Å": {"Ni–O": 1.94, "Pr–O": 2.41}, "neighbours": {"Pr": "9 O (3 at 2.41 and 6 at 2.69 Å) [3 more O at 3.07 Å]", "Ni": "6 O at 1.94 Å [NiO₆ octahedron]", "O": "2 Ni at 1.94 Å (160° apart) and 3 Pr (1 at 2.41 and 2 at 2.69 Å)"}, "shortest_distances_of_other_pairs_Å": {"Pr–Ni": 3.23, "Pr–Pr": 3.83, "Ni–Ni": 3.83}, "lowest_mixture_of_other_formulas": [{"formula": "Pr2O2(O2)", "space_group": "C2/m", "share_of_atoms": 0.6, "formation_energy_eV_per_atom": -3.126, "structure_is_by_analogy": true}, {"formula": "NiO", "space_group": "Fm-3m", "share_of_atoms": 0.4, "formation_energy_eV_per_atom": -1.234, "structure_is_from": "the Materials Project"}], "energy_above_that_mixture_meV_per_atom": -47}, "measured": ["Measured on PrNiO3 (Pnma): volume 11.09 Å³/atom (diffraction).", "Measured on PrNiO3 (Pnma): volume 11.11 Å³/atom (diffraction)."], "notes_on_the_results": {"notes": ["Through its 9 O, Pr shares faces with 2 Ni, edges with 6 Pr and 6 Ni, and corners with 6 Pr. Through its 6 O, Ni shares faces with 2 Pr, edges with 6 Pr, and corners with 6 Ni (Ni–O–Ni 160°).", "Another structure of this formula, a measured one (COD 1000301) in space group Pnma, is level with the crystal, and has nearly the same volume.", "The relaxed crystal is itself among the listed phases, one from the Materials Project, and the Materials Project or the COD lists a sample in its space group.", "The Ni ions lie on a symmetry axis and, by a rough count from the net moment, may have their d level partly filled, and no run started from a Jahn–Teller distortion that alternates from ion to ion. So r²SCAN+U could have missed a gap that needs such a distortion, or an order of the orbitals or charges.", "Occupations of the d shells' natural orbitals, out of 1 for each spin, with U = 2.4 eV on Ni: Ni, majority 1.00 × 3, 0.84 × 2 and minority 1.00 × 3, 0.24 × 2.", "The electrons with a U may settle in several states, and this is the lowest that a search found in this cell.", "It has no gap, as the valence and conduction bands overlap, by at least 0.54 eV.", "The crystal comes out as a metal with its U, which suits insulators: a U favours moments, and an order of charges or orbitals that would open a gap can be missed."]}, "run_times": {"relaxation_and_ground_state": ["The learned potential PET-OMat, first guess at the structure, which DFT may not use (10 atoms): 9 s on 4 vCPUs (AMD EPYC).", "Our DFT code, r²SCAN+U single point, 23 runs: from 7 s (10 atoms, 50 k-points, spin-polarised, light settings) to 29 s (20 atoms, 108 k-points, spin-polarised, light settings) on 4 vCPUs (AMD EPYC), summing to 4.8 min.", "Our DFT code, r²SCAN+U single point, 7 runs (spin-polarised): from 10 s (20 atoms, 108 k-points, light settings) to 92 s (40 atoms, 200 k-points) on 16 vCPUs (AMD EPYC), summing to 3.9 min.", "Our DFT code, r²SCAN+U search for the lowest filling of the orbitals, 3 runs (10 atoms, 3×3×3 k-mesh, spin-polarised, light settings): 6 to 8 s each on 4 vCPUs (AMD EPYC), summing to 21 s.", "Our DFT code, r²SCAN+U relaxation, 3 runs (spin-polarised): from 14 s (10 atoms, 7×7×7 k-mesh, 5 steps) to 1.9 min (40 atoms, 100 k-points, 6 steps) on 16 vCPUs (AMD EPYC), summing to 3.4 min.", "Our DFT code, r²SCAN+U single point with band energies, 5 runs (10 atoms, 9×9×9 k-mesh, spin-polarised): from 9 s (bands at 41 k-points) to 23 s (bands at 688 k-points) on 16 vCPUs (AMD EPYC), summing to 68 s.", "Together these used 2.6 vCPU-hours."]}}